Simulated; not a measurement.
{"molecule": "IrCl3Br", "what": "The cross section and rate for the ionisation of bromotrichloroiridium by electrons, with its polarisability, in the gas", "formula": "BrCl3Ir", "about": "Each species is calculated as one molecule in vacuum, in its lowest form found. Molecules are chosen to fill series, and some have never been made.", "series": ["The ions of MCl3Br, in the gas", "The ions of IrCl3X, in the gas", "The ions of IrClₙBr, in the gas", "The ions of IrCl₄₋ₙBrₙ, in the gas"], "method": {"structure": "The lowest form found of the neutral, a quartet, from starts that the learned potential OrbMol-v2 proposed. It was relaxed in ωB97X-D3(BJ), in PySCF.", "cross_section": "The binary-encounter-Bethe (BEB) model of Kim and Rudd (Phys. Rev. A 50, 3954), a formula with no fitted constant, on the binding and kinetic energies of Hartree–Fock orbitals from PySCF 2.15.1. Those are in def2-TZVP. The level with the largest share (66%) of the orbital that ωB97X-D3(BJ)'s ion lacks is moved to ωB97M-V's vertical ionisation energy, as is any that lies above that, and the others keep Hartree–Fock's energies, which are often too deep. The rates depend strongly on those levels, so they're rougher than the peak. It's the total over all the ions that a collision gives, but leaves out excitation followed by autoionisation. Orbitals of like energies are listed together. Atoms beyond Ne have that basis uncontracted, and SBKJC core potentials, after Huo and Kim (Chem. Phys. Lett. 319, 576). Ionisation from those cores is left out.", "on_G₀W₀'s_levels": "The same sum, on ωB97X-D3(BJ)'s orbitals in that basis, with their binding energies from PySCF's G₀W₀ (density-fitted, by analytic continuation), and with no level moved. Each estimates a band of the photoelectron spectrum, without spin–orbit coupling, though beyond about 20 eV a real band often breaks up into satellites. Levels that DFT puts deeper than 40 eV only keep DFT's energies, and are marked so. A level's make-up is Löwdin's, in the free atoms' orbitals. Each spin has levels of its own, which only roughly stand for the ion's multiplets.", "dipole_and_polarisability": "ωB97M-V without its VV10 term, in PySCF, with all electrons in x2c-TZVPPall and diffuse functions. The polarisability is the electronic part alone, from the dipole in small static fields."}, "checks_against_measurements": ["On 1 measured peak cross section of a transition metal's compound, BEB on Hartree–Fock's levels is off by 0.30 Å² (2.0%), but that is too few to judge. BEB on G₀W₀'s levels is off by 9.7%.", "The rates, and the cross sections away from the peak, aren't checked.", "On 23 measured first photoelectron bands of transition metals' compounds (mostly closed shells), G₀W₀ is off by a mean of 0.25 eV (2.6%) and at most 0.7 eV, which passes the limit of 5% that was set beforehand. Their deeper levels aren't checked.", "On 16 measured polarisabilities (of hydrides, halides, three metallocenes and OsO4), ωB97M-V is off by a mean of 0.31 Å³ (3.6%), which passes the limit of 6% that was set beforehand, as do its trends. It had no case like this one, so this counts as unchecked."], "doubts": ["Some of these results are doubtful; see the notes after them."], "vertical_ionisation_energy_eV": {"ωB97M-V": 10.36, "PBE0-D3(BJ)": 10.08, "r²SCAN-D4": 9.9, "B2GP-PLYP-D3(BJ)": 10.15, "CCSD(T)": 10.24}, "Hartree–Fock_orbitals_[binding_eV,kinetic_eV,electrons]": [[11.3, 22.6, 1], [11.7, 24.4, 1, "moved to the ionisation energy"], [11.9, 22.3, 1], [12.2, 25.6, 2], [12.3, 25.1, 2], [12.6, 31.1, 1], [13.0, 28.6, 2], [13.1, 33.2, 1], [13.2, 23.0, 1], [13.9, 24.4, 2], [14.1, 29.0, 1], [14.3, 32.4, 1], [14.4, 22.9, 3], [14.5, 26.4, 1], [15.4, 36.4, 1], [15.5, 22.9, 1], [17.0, 34.1, 1], [17.5, 33.9, 1], [18.4, 41.1, 2], [19.1, 56.1, 2], [20.3, 53.8, 1], [28.8, 14.7, 2], [30.0, 16.3, 4], [30.8, 14.8, 2], [69.2, 61.2, 3], [74.9, 60.6, 3], [117.8, 46.5, 1], [122.0, 45.7, 1]], "BEB_cross_section_Å²": {"12 eV": 0.162, "15 eV": 1.78, "20 eV": 5.75, "30 eV": 11.2, "50 eV": 15.7, "70 eV": 16.6, "100 eV": 16.1, "200 eV": 12.7, "500 eV": 7.4, "1000 eV": 4.47}, "its_peak": {"eV": 73, "Å²": 16.6}, "BEB_rate_coefficient_for_Maxwellian_electrons_m³_per_s": {"kT = 2 eV": {"value": 2.5e-16, "with_the_methods'_highest_and_lowest_ionisation_energies": [2.5e-16, 2.6e-16]}, "kT = 3 eV": {"value": 2.5e-15, "with_the_methods'_highest_and_lowest_ionisation_energies": [2.5e-15, 2.6e-15]}, "kT = 5 eV": {"value": 1.9e-14, "with_the_methods'_highest_and_lowest_ionisation_energies": [1.9e-14, 2e-14]}, "kT = 10 eV": {"value": 1.1e-13, "with_the_methods'_highest_and_lowest_ionisation_energies": [1.1e-13, 1.1e-13]}}, "on_G₀W₀'s_levels": {"G₀W₀_levels_[binding_eV,kinetic_eV,electrons,make-up]": [[10.4, 32.0, 1, "43% Cl 3p, 33% Br 4p"], [10.5, 23.4, 1, "54% Br 4p, 46% Cl 3p"], [10.5, 36.8, 1, "47% Br 4p, 28% Cl 3p"], [10.7, 36.5, 1, "44% Cl 3p, 33% Br 4p"], [10.9, 32.7, 1, "43% Cl 3p, 41% Br 4p"], [11.2, 36.6, 1, "80% Cl 3p"], [11.3, 25.0, 2, "80% Cl 3p"], [11.3, 31.7, 1, "41% Cl 3p, 35% Br 4p"], [11.6, 32.5, 1, "35% Ir 5d, 31% Br 4p"], [11.7, 28.8, 1, "76% Cl 3p"], [11.8, 25.9, 1, "90% Cl 3p"], [12.1, 27.4, 1, "73% Cl 3p"], [12.6, 29.9, 1, "44% Cl 3p, 25% Br 4p"], [12.9, 22.9, 2, "75% Cl 3p"], [12.9, 30.1, 2, "57% Cl 3p, 28% Ir 5d"], [13.3, 23.2, 2, "79% Cl 3p"], [13.3, 30.9, 1, "68% Cl 3p, 31% Ir 5d"], [14.2, 27.6, 1, "52% Cl 3p, 37% Ir 5d"], [14.4, 46.0, 1, "72% Ir 5d"], [14.7, 45.1, 1, "69% Ir 5d, 30% Cl 3p"], [15.0, 30.3, 1, "40% Cl 3p, 26% Ir 5d"], [15.5, 32.5, 2, "48% Cl 3p, 30% Ir 5d"], [15.7, 42.7, 1, "70% Ir 5d, 25% Cl 3p"], [16.0, 36.7, 1, "48% Cl 3p, 40% Ir 5d"], [24.5, 14.9, 2, "83% Br 4s"], [25.2, 16.5, 4, "92% Cl 3s"], [25.8, 14.7, 2, "74% Cl 3s"], [62.5, 61.1, 3, "99% Ir 5p", "DFT's"], [64.5, 60.9, 3, "99% Ir 5p", "DFT's"], [106.9, 47.0, 2, "99% Ir 5s", "DFT's"]], "BEB_cross_section_Å²": {"12 eV": 0.606, "15 eV": 3.33, "20 eV": 8.36, "30 eV": 14.7, "50 eV": 19.5, "70 eV": 20.2, "100 eV": 19.3, "200 eV": 15.0, "500 eV": 8.63, "1000 eV": 5.19}, "its_peak": {"eV": 68, "Å²": 20.2}, "BEB_rate_coefficient_for_Maxwellian_electrons_m³_per_s": {"kT = 2 eV": 4.7e-16, "kT = 3 eV": 4.2e-15, "kT = 5 eV": 2.9e-14, "kT = 10 eV": 1.5e-13}, "agreement": "Its first level, at 10.43 eV, is within 1% of ωB97M-V's vertical ionisation energy without its spin–orbit shift. Its peak is 22% above that on Hartree–Fock's levels, and its rate at kT = 3 eV is 67% above theirs."}, "in_ωB97M-V": {"dipole_moment_D": 0.56, "mean_polarisability_Å³": 18.0}, "atoms_in_ωB97X-D3(BJ)_Å": "Ir 0.000 0.000 0.000; Cl -1.367 1.296 -1.162; Cl -0.486 1.071 1.885; Cl 1.863 -0.818 0.872; Br -0.053 -1.667 -1.652", "notes_on_the_results": {"doubts": ["The doublet of IrCl3Br lies too close to its quartet to be sure of its spin."]}, "run_times": ["ωB97X-D3(BJ) relaxations of a neutral species, with its vibrations, and its single points in four functionals and with spin–orbit coupling, and its ions at that structure, its Hartree–Fock orbitals and its dipole in small fields, in PySCF (5 atoms): 2,608 s on 8 vCPUs (AMD EPYC).", "ωB97X-D3(BJ) single points of a neutral and its cation, with the neutral's Hartree–Fock orbitals and G0W0 levels, in PySCF (5 atoms): 275 s on 4 vCPUs (AMD EPYC)."]}